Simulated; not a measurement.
{"formula": "Sc2Ni8P", "space_group": "Amm2", "property": "plasma frequency and Fermi velocity", "method": {"name": "r²SCAN", "program": "The DFT code and BoltzTraP2 26.3.1", "known_error": "In our tests on 28 metals, its plasma frequencies missed the measured ones by 13% in the median and were mostly too high, most of all in the magnets Fe and FeSn, at 1.7 and 2.6 times the measured."}, "notes": ["BoltzTraP2 interpolated the bands from 1680 irreducible k-points. The sums over the Fermi surface are at 300 K, without spin–orbit coupling. The plasma frequency is Drude's, unscreened. All electrons are taken to have one mean free path λ, which isn't calculated. Correlations that make electrons heavier are left out.", "These are the figures of the magnetic order that is given, and can change much with that order."], "caution": "The crystal's structure or ground state is in some doubt; see the notes after the results.", "values": {"plasma_frequency_eV": 2.96, "rms_fermi_velocity_1e5_m_per_s": 2.5, "resistivity_times_mean_free_path_1e-16_ohm_m2": 15.5, "lowest_plasma_frequency_eV": 2.53, "highest_plasma_frequency_eV": 3.28, "resistivity_times_mean_free_path_along_best_axis_1e-16_ohm_m2": 12.5, "resistivity_times_mean_free_path_along_worst_axis_1e-16_ohm_m2": 20.1, "spin_polarisation_of_current_percent": 16}, "structure": {"cell": {"a": 3.812, "b": 15.434, "c": 4.752}, "sites": [["Sc", "4d", 0, 0.1208, 0], ["Ni", "2a", 0, 0, 0.4984], ["Ni", "2b", 0.5, 0, 0.8198], ["Ni", "4d", 0, 0.2059, 0.5046], ["Ni", "4e", 0.5, 0.1156, 0.4984], ["Ni", "4e", 0.5, 0.2474, 0.761], ["P", "2b", 0.5, 0, 0.2532]], "relaxed_in": "r²SCAN", "starting_structure": "a calculated one, made by putting other elements into a structure from the Materials Project or the Crystallography Open Database and relaxing it with the learned potential PET-OMat"}, "ground_state": {"method": "r²SCAN", "program": "dft", "energy_above_hull_meV_per_atom": 36, "magnetic_order": "ferromagnetic", "kind_of_order_is_decided_in_this_method": false}, "notes_on_the_results": {"notes": ["The plasma frequency is 3.28 eV along a, 3.03 along c and 2.53 along b, with a root mean square of 2.96.", "The resistivity times λ is 12.5 × 10⁻¹⁶ Ω m² along a, 15.8 along c and 20.1 along b, with a harmonic mean of 15.5.", "The mean plasma frequency is 2.25 eV for the majority spin and 1.92 eV for the minority spin, which add in squares. In these sums the two spins have 0.28 and 0.40 states per eV and atom, with root-mean-square velocities of 2.96 and 2.12 × 10⁵ m/s. With one relaxation time, the current's spin polarisation is 16%, in favour of the majority spin.", "The remaining notes are on the crystal's structure and ground state.", "The magnetic order is undecided, since the lowest states are too close to rank with confidence. DFT often gives a metal weak moments that the real one lacks, so this one's may not be real."]}, "run_times": {"this_property": ["r²SCAN single point with band energies, 11 runs (11 atoms, 640 k-points, spin-polarised): from 37 s (bands at 98 k-points) to 95 s (bands at 320 k-points) on 16 vCPUs, summing to 11 min.", "BoltzTraP2, band interpolation and Boltzmann transport, 4 runs (11 atoms, 16 bands): from 5 s (98 irreducible k-points) to 17 s (1,680 irreducible k-points) on 4 vCPUs, summing to 38 s.", "Together these used 2.9 vCPU-hours."]}}